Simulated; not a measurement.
{"property": "segregation of a dopant, solute or vacancy to a planar fault", "host": "Ag", "host_structure": "fcc", "fault": "intrinsic stacking fault on (1 1 1)", "guest": "Mo on a site of Ag", "series": ["Guests on sites of Ag at the intrinsic stacking fault on (1 1 1) in fcc Ag"], "definition": "A segregation energy is that of the cell with the guest at a site, less that with it at the reference, 13.0 Å from the fault's middle. A negative one means that the fault binds the guest.", "method": "r²SCAN, with plane waves and PAW, in a fixed periodic cell of 132 sites, in which the faults lie 26 Å apart and the guest 10.1 Å from its images. The learned potential PET-MAD, which knows no charge, relaxed 15 starts, with the guest or its neighbours pushed off each site. r²SCAN relaxed every atom, from each ideal site, keeping each start's symmetry. The plane waves faded out smoothly about a cutoff of 450 eV, with Gaussian smearing of 0.2 eV, and energies are taken to zero width. It was relaxed on 4×4×1 k-points, and its energy is on 6×6×2. The DFT code's search for lower electronic states ran on each final structure, on the coarser mesh, and included magnetic ones. PBEsol and RPBE repeated the main sites as single points on r²SCAN's structures, at 330 and 330 eV. The structures were scaled by 0.988 for PBEsol and 1.026 for RPBE, which brings the pure host to that functional's own volume. There is no spin–orbit coupling, and no vibration or temperature. Neighbours are listed out to 3.54 Å, or to 1.22 times the nearest one's distance if that is more.", "known_errors": "No segregation energy has been checked directly. The changes that they imply in an intrinsic fault's energy missed their check against four measured alloys of Cu and Ag, with 5 to 10% of solute: all fell, as measured, but the median error was 75% (8 mJ/m²), and the three of Cu fell too far. Wider or longer cells, or denser k-meshes, moved the energies of ten substitutional solutes in nonmagnetic elemental metals by 0.005 eV (5%) on average, and at most by 0.02. Larger cells weren't tried in compounds. A search with three times the starts and no symmetry changed one of 13 cases drawn at random, none of them an interstitial, by over 0.01 eV. That was Ni in TiN, by 0.06, which can leave its site in several directions. A metal's expansion is an estimate, corrected by the finer mesh's stress and a guessed stiffness, and can differ by 0.05 Å from its relaxed structure's.", "doubts": ["Some of these results are doubtful; see the notes after them."], "segregation_energy_on_the_site_nearest_the_fault's_middle_eV": {"r2SCAN": 0.022, "PBEsol": 0.061, "RPBE": 0.024}, "agreement": "The methods agree on the sign. They span 0.039, or 109% of their mean size.", "lowest_site_near_the_fault": {"height_ang": -5.93, "segregation_energy_eV": {"r2SCAN": 0.002, "PBEsol": 0.004, "RPBE": 0.002}}, "sites": [{"height_ang": -1.19, "segregation_energy_eV": {"r2SCAN": 0.022, "PBEsol": 0.061, "RPBE": 0.024}, "r2SCAN": {"without_the_guest": {"stacking": "hexagonal", "neighbours_ang": "9 Ag at 2.904, 3 Ag at 2.910", "bader_charge_e": 0.0}, "neighbours_ang": "6 Ag at 2.911, 3 Ag at 2.918, 3 Ag at 2.923", "move_off_the_site_ang": 0.0, "bader_charge_e": 0.64, "moment_muB": 2.97, "segregation_on_the_coarser_mesh_eV": 0.032}}, {"height_ang": -3.56, "segregation_energy_eV": {"r2SCAN": 0.007, "PBEsol": 0.018, "RPBE": 0.007}, "r2SCAN": {"without_the_guest": {"stacking": "cubic", "neighbours_ang": "12 Ag at 2.904", "bader_charge_e": 0.0}, "neighbours_ang": "9 Ag at 2.910, 3 Ag at 2.917", "move_off_the_site_ang": 0.0, "bader_charge_e": 0.65, "moment_muB": 2.93, "segregation_on_the_coarser_mesh_eV": 0.01}}, {"height_ang": -5.93, "segregation_energy_eV": {"r2SCAN": 0.002, "PBEsol": 0.004, "RPBE": 0.002}, "r2SCAN": {"without_the_guest": {"stacking": "cubic", "neighbours_ang": "12 Ag at 2.903", "bader_charge_e": 0.0}, "neighbours_ang": "12 Ag at 2.911", "move_off_the_site_ang": 0.0, "bader_charge_e": 0.64, "moment_muB": 2.92, "segregation_on_the_coarser_mesh_eV": 0.004}}, {"height_ang": -10.67, "segregation_energy_eV": {"r2SCAN": 0.001}, "r2SCAN": {"without_the_guest": {"stacking": "cubic", "neighbours_ang": "12 Ag at 2.903", "bader_charge_e": 0.0}, "neighbours_ang": "12 Ag at 2.911", "move_off_the_site_ang": 0.0, "bader_charge_e": 0.64, "moment_muB": 2.91, "segregation_on_the_coarser_mesh_eV": 0.0}}, {"height_ang": 13.04, "role": "the reference", "stands_at_eV": 0.0, "r2SCAN": {"without_the_guest": {"stacking": "cubic", "neighbours_ang": "12 Ag at 2.903", "bader_charge_e": 0.0}, "neighbours_ang": "12 Ag at 2.910", "move_off_the_site_ang": 0.0, "bader_charge_e": 0.64, "moment_muB": 2.91}}], "change_in_the_fault's_energy_for_each_percent_of_those_sites_mJ_per_m2": {"about": "It's an estimate for dilute guests spread at random, with no segregation. One part sums the energies on the 6 atomic planes of Ag nearest the fault, and is uncertain by about 0.7, from the reference alone. The other is from the fault's own stress, as each per cent changes the lattice by +0.031%, taken as alike along all axes.", "r2SCAN": 1.4, "its_parts": {"from_the_sites": 1.3, "from_the_lattice": 0.1}}, "relaxation_volume_at_the_reference_from_the_cell's_pressure_r2SCAN_ang3": 1.6, "clean_fault_r2SCAN": {"energy_mJ_per_m2": 18.7, "expansion_along_the_normal_ang": 0.02, "volume_for_each_site_ang3": 17.3}, "perfect_crystal_r2SCAN": {"space_group": "Fm-3m (225)", "unstrained_cell_to_which_the_indices_refer": {"a_ang": 4.105, "b_ang": 4.105, "c_ang": 4.105, "alpha": 90.0, "beta": 90.0, "gamma": 90.0}, "bulk_modulus_at_fixed_shape_and_sites_GPa": 103}, "structures_r2SCAN": {"about": "The atoms are those nearest the guest, in Å from it, with z along the fault's normal.", "cell_ang": [[8.708, -5.028, 0.0], [0.0, 10.055, 0.0], [0.0, 0.0, 26.087]], "at_a_height_of_-1.19_ang": ["Mo 0.000 0.000 0.000", "Ag 1.462 2.517 0.003", "Ag 2.911 0.008 0.003", "Ag -1.449 -2.525 0.003", "Ag 1.449 -2.525 0.003", "Ag -2.911 0.008 0.003", "Ag -1.462 2.517 0.003", "Ag 1.456 0.841 -2.384", "Ag 0.000 -1.681 -2.384", "Ag -1.456 0.841 -2.384", "Ag 1.454 0.840 2.393", "Ag 0.000 -1.679 2.393", "Ag -1.454 0.840 2.393", "Ag -2.897 -1.672 -2.369", "Ag 2.897 -1.672 -2.369", "Ag 0.000 3.345 -2.369", "Ag -2.898 -1.673 2.382", "Ag 2.898 -1.673 2.382", "Ag 0.000 3.346 2.382", "Ag 0.000 0.000 4.761", "Ag -4.346 -2.509 0.004", "Ag 0.000 5.018 0.004", "Ag 4.346 -2.509 0.004", "Ag 1.450 -4.197 -2.375", "Ag -2.910 3.354 -2.375", "Ag -1.453 -0.839 -4.749", "Ag 0.000 1.677 -4.749", "Ag 1.453 -0.839 -4.749", "Ag 1.450 -4.196 2.386", "Ag -2.908 3.354 2.386"], "at_the_reference": ["Mo 0.000 0.000 0.000", "Ag 1.455 2.519 0.000", "Ag 2.909 0.000 0.000", "Ag -1.455 -2.519 0.000", "Ag 1.455 -2.519 0.000", "Ag -2.909 0.000 0.000", "Ag -1.455 2.519 0.000", "Ag 1.456 0.841 -2.378", "Ag -1.456 -0.841 2.378", "Ag 1.456 -0.841 2.378", "Ag 0.000 -1.681 -2.378", "Ag 0.000 1.681 2.378", "Ag -1.456 0.841 -2.378", "Ag 2.902 1.675 2.372", "Ag -2.902 -1.675 -2.372", "Ag 0.000 -3.351 2.372", "Ag 2.902 -1.675 -2.372", "Ag -2.902 1.675 2.372", "Ag 0.000 3.351 -2.372", "Ag 0.000 -5.028 0.000", "Ag 4.354 -2.514 0.000", "Ag 1.452 0.838 4.745", "Ag -1.452 -0.838 -4.745", "Ag 0.000 -1.677 4.745", "Ag 1.452 -0.838 -4.745", "Ag -1.452 0.838 4.745", "Ag 0.000 1.677 -4.745", "Ag 2.906 -3.354 2.373", "Ag 1.452 -4.194 -2.373", "Ag -1.452 4.194 2.373"]}, "notes_on_the_results": {"doubts": ["In PBEsol the largest moments at the main sites are 1.69, 1.88, 1.75 and 1.7 μB, unlike r²SCAN's, so its energies are of another magnetic state."]}, "run_times": ["r²SCAN relaxation of the perfect crystal, in the DFT code (1 atoms): 11 s on 8 vCPUs (AMD EPYC).", "r²SCAN relaxation of a fault, with single points of it and of the perfect crystal, in the DFT code (11 atoms): 228 s on 16 vCPUs (AMD EPYC).", "a search of a guest's sites and forms on the learned potential PET-MAD (132 atoms): 44 s on 16 vCPUs (AMD EPYC).", "r²SCAN runs of the wide cell without a guest, in the DFT code, 2 runs (132 atoms): 166 to 190 s each on 16 vCPUs (AMD EPYC, Intel Xeon).", "r²SCAN relaxation and single point of a guest at one site, in the DFT code, 5 runs (132 atoms): 1,514 to 3,401 s each on 16 vCPUs (AMD EPYC, Intel Xeon, Intel Xeon 6975P-C).", "PBEsol search for the perfect crystal's volume, in the DFT code (1 atoms): 5 s on 8 vCPUs (AMD EPYC).", "PBEsol single points on r²SCAN's structures, in the DFT code, 4 runs (132 atoms): 770 to 1,549 s each on 16 vCPUs (AMD EPYC 9755, Intel Xeon).", "RPBE search for the perfect crystal's volume, in the DFT code (1 atoms): 6 s on 8 vCPUs (AMD EPYC).", "RPBE single points on r²SCAN's structures, in the DFT code, 4 runs (132 atoms): 307 to 1,124 s each on 16 vCPUs (AMD EPYC, AMD EPYC 9755, Intel Xeon)."]}